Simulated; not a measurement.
{"formula": "RaPuF6", "space_group": "R-3m", "property": "band gap", "method": {"name": "HSE06, without phonons or spin–orbit coupling", "program": "dft", "known_error": "We have no test on such magnets, and in our tests on four magnetic dioxides of actinides HSE06 missed the measured gap by 0.3 eV on average."}, "notes": ["Spin–orbit coupling, which is left out, splits a partly filled f shell, and may change this gap markedly.", "Coordinates of k are in the reciprocal axes of the conventional cell.", "The remaining notes are on the crystal's structure and ground state.", "Nearly all the compounds of Ra from which the hull is built are copies of like elements' compounds, so a missing competing phase is likelier than usual.", "A partly filled 5f shell has several states in r²SCAN, and a calculation can end in one that is up to 0.1 eV per atom above the lowest, with another gap and another ranking of the magnetic orders.", "r²SCAN puts the filled 5f levels of plutonium too high and the empty ones too low, so the real gap may be much wider than r²SCAN's, as it was by 1.5 to 2 eV in our tests of three dioxides.", "r²SCAN can choose the wrong magnetic order, or give one to a crystal that really has none."], "caution": "The crystal's structure or ground state is in some doubt; see the notes after the results.", "structure": {"cell": {"a": 6.723, "c": 17.355}, "sites": [["Ra", "3a", 0, 0, 0], ["Pu", "3b", 0, 0, 0.5], ["F", "18h", 0.148, 0.852, 0.5752]], "relaxed_in": "r²SCAN", "starting_structure": "a guess, made by putting other elements into another crystal's structure, with its cell estimated from like compounds, by learned potentials and a fit to DFT's volumes"}, "values": {"band_gap_eV": 3.97, "gap_type": "direct", "valence_top_at": "zone-boundary point k = (0.5, 0, 0.5)", "conduction_bottom_at": "zone-boundary point k = (0.5, 0, 0.5)", "least_direct_gap_eV": 3.97, "band_gap_with_spin_orbit_eV": null}, "ground_state": {"method": "r²SCAN", "program": "dft", "energy_above_hull_meV_per_atom": 54, "band_gap_eV": 1.46, "band_gap_with_spin_orbit_eV": 1.52, "magnetic_order": "ferromagnetic", "kind_of_order_is_decided_in_this_method": false}, "notes_on_the_results": {"notes": ["Both edges belong to the majority spin.", "The valence bands are as high at the zone-boundary point k = (0, 0.5, 1), to within 0.01 eV.", "The conduction bands are as low at the zone-boundary point k = (0, 0, 1.5), to within 0.01 eV.", "HSE06 with spin–orbit coupling isn't set up here for magnets. The change that the coupling makes in r²SCAN would leave a gap of 4.03 eV, but what it does to this partly filled shell there needn't hold in HSE06.", "The remaining notes are on the crystal's structure and ground state.", "The ground state's moments on plutonium are the spins alone, without the orbital moments that spin–orbit coupling brings. The real moments on plutonium, and their order, may be quite different, or they may vanish.", "The magnetic order is undecided, since the lowest states are too close to rank with confidence."]}, "run_times": {"this_property": ["HSE06 single point with band energies, 2 runs (8 atoms, 3×3×3 k-mesh, bands at 3 k-points, spin-polarised): 3.3 to 3.7 min each on 16 vCPUs (Intel Xeon).", "PBEsol+U single point, 2 runs (8 atoms, 16 k-points, spin-polarised): 11 s each on 4 vCPUs (Intel Xeon).", "PBEsol+U search for the lowest filling of the orbitals (8 atoms, 16 k-points, spin-polarised, light settings): 32 s on 4 vCPUs (Intel Xeon).", "Together these used 1.9 vCPU-hours."]}}